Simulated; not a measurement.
{"formula": "TlIO3", "space_group": "R3m", "property": "spin–orbit splittings at the band edges", "method": {"name": "r²SCAN with spin–orbit coupling", "program": "dft", "known_error": "In our tests on 11 semiconductors with no atom heavier than tellurium, r²SCAN's split-off energies were typically 5% under the measured ones (in Carrier and Wei, arXiv:cond-mat/0403409), while its gaps are usually too narrow, and its spin splittings have had only one test against measurement (Sakano et al., arXiv:1205.3005)."}, "notes": ["The bands, and so the gap, were made self-consistent with spin–orbit coupling, with no atom moved.", "Coordinates of k are in the reciprocal axes of the conventional cell.", "The remaining notes are on the crystal's structure and ground state.", "The gap in r²SCAN is typically 20 to 30% too narrow, by our tests.", "With spin–orbit coupling a gap in r²SCAN is usually too narrow, so it needn't be nearer the real one than the gap without."], "structure": {"cell": {"a": 6.311, "c": 8.069}, "sites": [["Tl", "3a", 0, 0, 0], ["I", "3a", 0, 0, 0.4894], ["O", "9b", 0.186, 0.814, 0.2609]], "relaxed_in": "r²SCAN", "starting_structure": "a calculated one from the Materials Project"}, "values": {"r²SCAN_gap_without_the_coupling_eV": 3.09, "r²SCAN_gap_with_the_coupling_eV": 2.84, "valence_top_at": "near k = (0.06, 0.89, 0.5)", "conduction_bottom_at": "near k = (0.03, 0, 1.49)", "valence_spin_splitting_meV": 85, "valence_spin_splitting_coefficient_α_eV_Å": 0.44, "conduction_spin_splitting_meV": 56, "conduction_spin_splitting_coefficient_α_eV_Å": 0.71}, "ground_state": {"method": "r²SCAN", "program": "dft", "energy_above_hull_meV_per_atom": 0, "magnetic_order": "none"}, "notes_on_the_results": {"notes": ["Without the coupling, neither edge is a threefold level that lies clear of the other bands, so no split-off energy is given.", "Spins at the valence edge: the band's two branches lie 85 meV apart. The edge lies 0.111 Å⁻¹ from the zone-boundary point k = (0, 0, 1.5), where time reversal makes them meet, and 28 meV higher than the band there. Near that point they part by 2αk, with a linear coefficient α of 0.44 eV Å across [0 0 1] and next to nothing along it. The spins circle round the point at right angles to k, in Rashba's pattern. Their component along any one axis makes up at most 50% of their squared length, with each direction of k weighted by its splitting squared. By the same measure, Rashba's pattern makes up 100%.", "Spins at the conduction edge: the band's two branches lie 56 meV apart. The edge lies 0.040 Å⁻¹ from the zone-boundary point k = (0, 0, 1.5), where time reversal makes them meet, and 14 meV lower than the band there. Near that point they part by 2αk, with a linear coefficient α of 0.71 eV Å across [0 0 1] and next to nothing along it. The two branches carry next to no spin. What they have is about 1% of a full spin, and its share on one axis, 50%, doesn't count."]}, "run_times": {"this_property": ["r²SCAN+SOC single point with band energies (5 atoms, 108 k-points, with a search for the band edges over many further k-points): 7 s on 16 vCPUs (AMD EPYC)."]}}